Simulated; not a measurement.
{"formula": "Pd8Al17Si4", "space_group": "I4_1/a", "property": "Bader charges", "method": {"name": "r²SCAN, with Bader's analysis of the density", "program": "our DFT code", "known_error": "In our tests on over 100 crystals, our DFT code's and VASP's mean charges of an element differed by 0.01 e in the median, and by about 0.3 e at most, in perchlorates, where our DFT code's match a calculation with all the electrons."}, "notes": ["Sites are numbered by element in the order of the structure's list, and are given only where an element's atoms differ by 0.05 e or more.", "A Bader charge is not an oxidation state: in a salt it's usually smaller, and in an alloy it also counts how the atoms share the space.", "Our own script averages the atoms' charges, and gives any maximum of the density on a bond between two like atoms of a non-metal or metalloid to those atoms.", "Electrons between the atoms, as in an electride, count as an atom's unless the density has a maximum there."], "structure": {"origin_choice": 2, "cell": {"a": 12.854, "c": 10.752}, "sites": [["Pd", "16f", 0.0958, 0.1176, 0.9724], ["Pd", "16f", 0.0962, 0.458, 0.6666], ["Al", "4a", 0, 0.25, 0.125], ["Al", "16f", 0.0099, 0.4689, 0.1447], ["Al", "16f", 0.0714, 0.1533, 0.3484], ["Al", "16f", 0.0859, 0.4975, 0.4259], ["Al", "16f", 0.2099, 0.0284, 0.1525], ["Si", "16f", 0.0489, 0.167, 0.7358]], "relaxed_in": "r²SCAN", "starting_structure": "a calculated one from the Materials Project"}, "values": {"mean_charges_e": {"Pd": -3.05, "Al": 1.56, "Si": -0.53}, "charges_of_unlike_sites_e": {"Pd1": -3.15, "Pd2": -2.94, "Al1": 1.44, "Al2": 1.61, "Al3": 1.52, "Al4": 1.65, "Al5": 1.49}, "mean_basin_volumes_Å3": {"Pd": 28.4, "Al": 8.6, "Si": 17.6}}, "ground_state": {"method": "r²SCAN", "program": "our DFT code", "energy_above_hull_meV_per_atom": 107, "magnetic_order": "none"}, "run_times": {"this_property": ["Our DFT code, r²SCAN single point with Bader charges (58 atoms, 96 k-points): 63 s on 16 vCPUs (AMD EPYC)."]}}